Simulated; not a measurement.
{"formula": "Cs3Sr2UO6", "space_group": "C2/m", "property": "magnetic ordering temperature, exchange couplings and magnons", "method": {"name": "r²SCAN+U (U = 1 eV on uranium) fit to collinear orders' energies, with a classical Monte Carlo", "program": "The DFT code and UppASD 6.0.2", "known_error": "Our tests had too few crystals with such spins to give its error."}, "notes": ["These values belong to the calculated collinear order, which may well not be the real one, and another order would have others.", "The couplings are from the energies of collinear orders, with the relaxed crystal held. 10 runs were made, in cells of up to 24 atoms. The k-meshes have 18 to 24 points.", "The Curie–Weiss temperature is much rougher than an ordering temperature, and can have the wrong sign where couplings compete.", "With the same couplings, quantum spins S would have mean-field and Curie–Weiss temperatures (S + 1)/S times as large as these classical ones.", "With a U the couplings and magnons may still be too strong. Classical spins order too low, which can hide that in the temperature.", "The remaining notes are on the crystal's structure and ground state.", "The ground state's moments on uranium are the spins alone, without the orbital moments that spin–orbit coupling brings. The real moments on uranium, and their order, may be quite different, or they may vanish.", "In our tests on UO₂, CeO₂ and CeF₃, the gap in r²SCAN+U was about 1 to 3 eV too narrow (against the measured gaps in Chen and Kaltsoyannis, J. Phys. Chem. C 126, 11426, 2022; Lukens et al., Chemical Science, 2023; and Itoh et al., Journal of Luminescence, 2009).", "With spin–orbit coupling a gap in r²SCAN+U is usually too narrow, so it needn't be nearer the real one than the gap without.", "r²SCAN+U can choose the wrong magnetic order, or give one to a crystal that really has none."], "caution": "Some of these results are doubtful; see the notes after them.", "values": {"curie_temperature_K": null}, "structure": {"cell": {"a": 6.405, "b": 11.085, "c": 7.161, "beta": 107.14}, "sites": [["Cs", "2a", 0, 0, 0], ["Cs", "4g", 0, 0.3311, 0], ["Sr", "4h", 0, 0.1665, 0.5], ["U", "2d", 0, 0.5, 0.5], ["O", "4i", 0.2691, 0, 0.6748], ["O", "8j", 0.2014, 0.3558, 0.6706]], "relaxed_in": "r²SCAN+U (U = 1 eV on uranium)", "starting_structure": "a calculated one from the Alexandria database"}, "ground_state": {"method": "r²SCAN+U", "program": "dft", "energy_above_hull_meV_per_atom": 0, "magnetic_order": "ferromagnetic", "kind_of_order_is_decided_in_this_method": false}, "notes_on_the_results": {"notes": ["Because of the f moments of U, none of the figures below is given as a value.", "They are fitted to E = −Σ J e·e over pairs of unit vectors, so a positive J favours parallel spins. There are 5 couplings, out to 8.9 Å, which take in those of longer bonds. They have as many terms as there are energies, so nothing tests the fit. The spins are U 1.0 μB, by the orders' net moments. Spin–orbit coupling is left out, and the functional describes the f moments of U badly, so what follows may be far from the truth.", "The chief couplings in meV, each with the first atom's number of such neighbours: U–U +0.04 (6 at 6.40 Å), 0.00 (2 at 7.16 Å), −0.02 (2 at 8.08 Å), 0.00 (4 at 8.87 Å).", "All of one atom's couplings add up to: U +0.20 meV.", "Cooled in UppASD, the model ends in another collinear order, 0.03 meV per spin below this order. That gain is 19.7% of the cooled state's energy. In that state the U–U pairs at 8.08 Å that are parallel in this order have a mean cosine of −1.00, and the U–U pairs at 8.87 Å that are parallel in this order have a mean cosine of −1.00.", "In a classical Monte Carlo (UppASD) the cooled state orders at 0.67 K, against 0.96 K in mean field. That state isn't the collinear order that was calculated. The Curie–Weiss temperature is +0.77 K for these classical spins.", "The remaining notes are on the crystal's structure and ground state.", "The magnetic order is undecided, since the lowest states are too close to rank with confidence."]}, "run_times": {"this_property": ["r²SCAN+U single point, 8 runs (24 atoms, spin-polarised): from 15 s to 49 s (both of those: 24 k-points) on 16 vCPUs, summing to 3.7 min.", "r²SCAN+U single point, 2 runs (24 atoms, 18 k-points, spin-polarised): 50 to 56 s each on 4 vCPUs (Intel Xeon).", "UppASD, classical Heisenberg Monte Carlo temperature scan with the model's ground state (1 spin and 7 couplings per cell, supercells of some thousands of spins): 31 s on 16 vCPUs (AMD EPYC).", "Together these used 74 vCPU-minutes."]}}